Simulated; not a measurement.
{"formula": "LiCdInBr4", "space_group": "P2_1/m", "property": "electric field gradients and quadrupole couplings", "method": {"name": "r²SCAN+rVV10", "program": "dft", "known_error": "In our tests on 74 crystals, 83 quadrupole couplings of various elements lay typically 10% from the measured ones, and within 25% four times in five, though small ones can be far off."}, "notes": ["The gradients are for atoms at rest. Vzz is the tensor's principal value of largest size. A coupling is the size of eQVzz/h, for the isotope's tabulated quadrupole moment Q (Stone, IAEA, INDC(NDS)-0833, 2021). A site's number counts its element's sites in the structure's order.", "Spin–orbit coupling is left out, which can move the gradients at and beside In. In our tests it moved some heavy elements' by next to nothing, and Bi's in Bi₂Se₃ by over half.", "The remaining notes are on the crystal's structure and ground state.", "The gap of a halide in r²SCAN+rVV10 is typically 25 to 35% too narrow, by our tests."], "caution": "Some of these results are doubtful; see the notes after them.", "structure": {"cell": {"a": 6.576, "b": 7.337, "c": 8.51, "beta": 100.07}, "sites": [["Li", "2e", 0.1687, 0.25, 0.3171], ["Cd", "2e", 0.6903, 0.25, 0.386], ["In", "2e", 0.3127, 0.25, 0.9331], ["Br", "2e", 0.0427, 0.25, 0.577], ["Br", "2e", 0.8535, 0.25, 0.1091], ["Br", "4f", 0.4146, -0.0062, 0.2829]], "relaxed_in": "r²SCAN+rVV10", "starting_structure": "a calculated one from the Alexandria database"}, "values": {"sites": {"Li": {"Vzz_1e21_V_per_m2": -0.019, "asymmetry": 0.99, "isotope": "7Li", "quadrupole_coupling_size_MHz": 0.018, "highest_NQR_line_MHz": 0.01}, "Cd": {"Vzz_1e21_V_per_m2": -9.8, "asymmetry": 0.41}, "In": {"Vzz_1e21_V_per_m2": -2.43, "asymmetry": 0.14, "isotope": "115In", "quadrupole_coupling_size_MHz": 45.4, "highest_NQR_line_MHz": 7.56}, "Br1": {"Vzz_1e21_V_per_m2": 27.0, "asymmetry": 0.36, "Vzz_axis": "towards a neighbouring Cd", "isotope": "79Br", "quadrupole_coupling_size_MHz": 202, "highest_NQR_line_MHz": 103}, "Br2": {"Vzz_1e21_V_per_m2": 12.2, "asymmetry": 0.59, "Vzz_axis": "towards a neighbouring Cd", "isotope": "79Br", "quadrupole_coupling_size_MHz": 91.1, "highest_NQR_line_MHz": 48.1}, "Br3": {"Vzz_1e21_V_per_m2": 13.7, "asymmetry": 0.43, "Vzz_axis": "towards a neighbouring Cd", "isotope": "79Br", "quadrupole_coupling_size_MHz": 102, "highest_NQR_line_MHz": 52.5}}}, "ground_state": {"method": "r²SCAN+rVV10", "program": "dft", "energy_above_hull_meV_per_atom": 79, "magnetic_order": "none"}, "notes_on_the_results": {"notes": ["By Löwdin's projections, Br1's p orbital along the axis of Vzz holds 1.73 electrons, and the two across it 1.93 each on average; Br2's p orbital along the axis of Vzz holds 1.82 electrons, and the two across it 1.88 each on average; Br3's p orbital along the axis of Vzz holds 1.81 electrons, and the two across it 1.88 each on average. These counts move charge from anions to cations, so they compare only between sites with like neighbours, and to about 0.03 electron. In our tests such counts followed large changes of a gradient, but not always those of about 10%.", "Where the asymmetry is near 1, Vzz's sign and axis say little.", "The remaining notes are on the crystal's structure and ground state.", "The crystal's relaxation moved far from the starting structure."]}, "run_times": {"this_property": ["r²SCAN+rVV10 single point with electric field gradients (14 atoms, 112 k-points): 9 s on 16 vCPUs (Intel Xeon).", "r²SCAN+rVV10 single point (14 atoms, 112 k-points): 14 s on 16 vCPUs (Intel Xeon).", "Together these used 6.1 vCPU-minutes."]}}